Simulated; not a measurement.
{"formula": "Rb3MoO3F3", "space_group": "R3", "property": "relaxed structure and formation energy", "method": {"name": "r²SCAN", "program": "dft", "known_error": "On oxides and halides in our tests, it missed measured formation enthalpies by 0.07 eV per atom and volumes by 1% on average. Its competing phases and elements may have used any of our builds. Put on one zero, their energies agreed within 0.13 meV per atom in nine of ten, but about one magnetic run in fifty ended in another state."}, "notes": ["A learned potential took the relaxation's first steps, and DFT finished it. No distortion of lower symmetry was looked for, except any that an order of spins or orbitals brings, so the crystal may be unstable against one.", "The hull is built from a list of measured and predicted phases of these elements, in the same method. Most of those were relaxed by a learned potential and then loosely by DFT, which in a few left the potential's cell as it was.", "In our tests the cohesive energies of 22 transition metals missed by 0.4 eV per atom on average, and a compound carries its elements' errors in proportion.", "A label such as Rb1 counts that element's sites, in the structure's order.", "The formation energy is relative to bcc Rb, bcc Mo, O₂ molecules and F₂ molecules.", "Our list of phases has no other structure of this formula, so none was compared.", "In a wide-gap oxide of Ti, V, Nb, Ta, Mo or W, the gap in r²SCAN is typically 0 to 15% below the measured edge of absorption, by our tests."], "structure": {"cell": {"a": 6.48, "c": 15.653}, "sites": [["Rb", "3a", 0, 0, 0], ["Rb", "3a", 0, 0, 0.2435], ["Rb", "3a", 0, 0, 0.5038], ["Mo", "3a", 0, 0, 0.7535], ["O", "9b", 0.0599, 0.4678, 0.4685], ["F", "9b", 0.1367, 0.7275, 0.3262]], "relaxed_in": "r²SCAN", "before_relaxation": {"source": "a calculated one from the Alexandria database", "space_group": "R3", "cell": {"a": 6.58, "c": 16.054}, "sites": [["Rb", "3a", 0, 0, 0], ["Rb", "3a", 0, 0, 0.2415], ["Rb", "3a", 0, 0, 0.5049], ["Mo", "3a", 0, 0, 0.7513], ["O", "9b", 0.0618, 0.4645, 0.4672], ["F", "9b", 0.1329, 0.7247, 0.3251]]}}, "values": {"formation_energy_eV_per_atom": -2.657, "energy_above_hull_meV_per_atom": 0, "cohesive_energy_eV_per_atom": 4.56, "band_gap_eV": 4.43, "gap_is_direct": true, "least_direct_gap_eV": 4.43, "density_g_per_cm3": 4.0, "volume_Å3_per_atom": 18.98, "magnetic_order": "none", "dimensions_of_bonding": 3, "is_polar": true, "nearest_neighbours_Å": {"Mo–O": 1.76, "Mo–F": 2.11, "Rb–F": 2.67}, "neighbours": {"Rb1": "3 F at 2.83 Å and 6 O (3 at 3.08 and 3 at 3.48 Å)", "Rb2": "3 F at 2.67 Å and 3 O at 2.81 Å [RbF₃O₃ octahedron, angles 86 to 99°]", "Rb3": "6 F (3 at 2.87 and 3 at 3.63 Å) and 3 O at 2.91 Å [3 more O at 3.70 Å]", "Mo": "3 O at 1.76 Å and 3 F at 2.11 Å [MoO₃F₃ octahedron, uneven bonds, angles 77 to 103°]", "O": "1 Mo at 1.76 Å and 4 Rb (3 at 2.81 to 3.08 and 1 at 3.48 Å)", "F": "1 Mo at 2.11 Å and 5 Rb (3 at 2.67 to 2.87 and 2 at 3.63 to 3.71 Å)"}, "shortest_distances_of_other_pairs_Å": {"Rb–Rb": 3.81, "Rb–Mo": 3.86}, "lowest_mixture_of_other_formulas": [{"formula": "Rb3Mo2O6F3", "space_group": "P6_3/mmc", "share_of_atoms": 0.7, "formation_energy_eV_per_atom": -2.529, "structure_is_by_analogy": true}, {"formula": "RbF", "space_group": "Fm-3m", "share_of_atoms": 0.3, "formation_energy_eV_per_atom": -2.87, "structure_is_from": "the Materials Project"}], "energy_above_that_mixture_meV_per_atom": -26}, "notes_on_the_results": {"notes": ["The relaxed crystal is itself among the listed phases, one from Alexandria.", "No moments survive from a start with parallel spins.", "The band gap is direct, at the zone-boundary point k = (0, 0, 1.5). The valence bands are as high at Γ, to within 0.01 eV. Here k is in the reciprocal axes of the conventional cell."]}, "run_times": {"relaxation_and_ground_state": ["The learned potential PET-MAD, first guess at the structure, which DFT may not use (10 atoms): 13 s on 4 vCPUs (AMD EPYC).", "r²SCAN single point, 2 runs (10 atoms): 17 s (6×6×6 k-mesh) and 21 s (4×4×4 k-mesh, spin-polarised) on 4 vCPUs (Intel Xeon).", "r²SCAN relaxation (10 atoms, 4×4×4 k-mesh, 6 steps): 24 s on 4 vCPUs (Intel Xeon).", "r²SCAN single point with band energies, 3 runs (10 atoms, 4×4×4 k-mesh): from 7 s (bands at 29 k-points) to 13 s (bands at 15 k-points) on 4 vCPUs, summing to 32 s.", "Together these used 7.1 vCPU-minutes."]}}